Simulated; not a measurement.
{"property": "XPS core-level shifts at a defect", "host": "bixbyite Sc₂O₃", "formula": "Sc2O3", "space_group": "Ia-3", "defect": "Mg on a site of Sc next to Mg on a site of Sc", "symbol": "Mg_Sc–Mg_Sc(0)", "charge": 0, "series": ["Core-level shifts of Mg in bixbyite Sc₂O₃", "Core-level shifts of the host's atoms around a guest on a site of Sc next to Mg on a site of Sc in bixbyite Sc₂O₃"], "method": "Every value is calculated by DFT, and not measured, in the plane-wave PAW program VASP 6.6.1. The cell has 160 sites, on a lattice from r²SCAN in our DFT code, with one mean-value k-point, a cutoff of 410 eV and the PAW files Mg_GW, O and Sc_sv. The start is the lowest state of this charge in an earlier search of many sites, shapes and spins, in r²SCAN and HSE06. Its relaxation is in the meta-GGA r²SCAN, as a closed shell. That state's bonds, charges and core levels are used to choose at most three atoms, within 5.5 Å of the defect. On that structure, r²SCAN, the screened hybrid HSE06 and the GGA PBEsol give each one's binding energy as the difference of two total energies (ΔSCF), without and with a whole core hole. Its electron leaves the cell, the valence electrons relax, and the atoms and the other core electrons are held. The hole has no spin, and there is no spin–orbit coupling. Such an energy holds a constant of the PAW file, so only its shift is given, from a reference in the same supercell. Our own code aligns each cell with the perfect one by its far atoms' core levels, and takes out the potential of a charged defect's images, as Kumagai and Oba's point charges (Phys. Rev. B 89, 195205) in the crystal's calculated static permittivity. Bader charges are from critic2, with the smooth valence density summed in the whole density's basins, so they can differ from all-electron ones. The warm-ups start from neutral atoms' density, which in a charged cell draws a harmless warning from VASP's mixer (BRMIX).", "definitions": "A positive shift is to a higher binding energy. It's that between two peaks of one sample, with one Fermi level, in the limit of few defects. A defect that moves the Fermi level also moves all the peaks together, which isn't counted. A charged defect's own potential is counted, with no screening by free carriers or by a nearby defect of the other sign. The initial-state part is from the Kohn–Sham core level in the ground state, and the screening part is the rest, which is negative where the electrons screen the hole better than at the reference. The final state is the one that an SCF with a closed shell reached, and there are no satellites, widths or intensities. Few atoms lie beside a dilute defect, so a shift doesn't show that its peak could be seen. A small v is a vacancy.", "lab_check": "This method missed its lab check, whose mark was a mean miss of 25%. On 36 shifts of a host's atom with one or two known bonds changed, r²SCAN's mean miss was 0.63 eV, or 56% of the measured shifts' mean size (59% in HSE06 and 52% in PBEsol). Of the 34 that were measured at 0.3 eV or more, it gave 33 the right sign and 1 almost no shift, but it gave the smaller shift of Si–H in silicon the wrong sign. All are lines of O, C, Si, Ge or As, so no metal's line was checked, and none was measured at a lone defect in a bulk crystal. They are of the same bond at a surface, at an interface or in a film, where its strain, screening and charge differ. Our shift was too large in 13 of the 14 where our defect was charged (mostly O–H), and too small in 15 of the 22 where it was neutral. On 6 shifts between two forms of a guest, mostly in heavily doped or implanted samples, r²SCAN's mean miss was 2.55 eV (89%), with every sign right. Most of that miss is from two shifts in SiO₂ between forms of opposite charge, which it made about 2.5 times too large.", "known_error": "In our tests in r²SCAN, a cell about twice as large moved 35 shifts at 16 charged defects by a mean 0.02 eV (1.5% of their mean size) and at most 0.08, and 12 shifts at 6 neutral ones by a mean 0.04 eV (6%) and at most 0.15, at a deep defect in silicon. A cutoff of 600 eV with harder PAW files for the light elements moved 20 shifts by a mean 0.01 eV (0.7%). Like atoms' core levels in the perfect cells differ by up to 0.04 eV, and mostly by under 0.01, so a shift of under 0.1 eV means little. Searching 61 defects again, with three times the random moves, found a lower state at 7 of their 183 stable charges (4%).", "notes": ["In our test on one pair of gas molecules, the frozen core of this PAW file for Mg made the Mg 2p shift 13% larger than all-electron ΔSCF's in PySCF."], "lines": [{"line": "Mg 2p", "atom": "Mg1", "which": "the defect's own Mg", "neighbours_in_r²SCAN": "6 O at 2.04 to 2.10 Å", "Bader_charge_in_r²SCAN_e": 1.68, "against": "the line of Mg_Sc(-1) in the same crystal", "shift_eV": {"r²SCAN": 0.21, "HSE06": 0.27, "PBEsol": 0.18}, "agreement_between_methods": "The three methods agree on the sign. They span 0.09 eV, or 41% of their mean size.", "parts_in_r²SCAN_eV": {"initial_state": 0.23, "screening": -0.02}, "alignment_and_images_included_in_r²SCAN_eV": 0.17, "reference_sites_in_r²SCAN": [{"neighbours": "6 O at 2.13 Å", "Bader_charge_e": 1.69}]}, {"line": "Mg 2p", "atom": "Mg2", "which": "the defect's own Mg", "neighbours_in_r²SCAN": "6 O at 2.07 to 2.34 Å", "Bader_charge_in_r²SCAN_e": 1.69, "against": "the line of Mg_Sc(-1) in the same crystal", "shift_eV": {"r²SCAN": 0.33, "HSE06": 0.36, "PBEsol": 0.3}, "agreement_between_methods": "The three methods agree on the sign. They span 0.06 eV, or 18% of their mean size.", "parts_in_r²SCAN_eV": {"initial_state": 0.33, "screening": 0.0}, "alignment_and_images_included_in_r²SCAN_eV": 0.17, "reference_sites_in_r²SCAN": [{"neighbours": "6 O at 2.13 Å", "Bader_charge_e": 1.69}]}, {"line": "O 1s", "atom": "O5", "which": "the O whose bonds the defect changes most, or one of several such, which is on or near a site of its own, 2.0 Å from the nearest part of the defect", "neighbours_in_r²SCAN": "1 O at 1.53 Å, 2 Mg at 2.04 to 2.34 Å and 1 Sc at 2.29 Å", "Bader_charge_in_r²SCAN_e": -0.82, "against": "the line of O in the perfect crystal", "note": "With the hole the lowest empty level lies only 0.18 eV in r²SCAN and 0.13 eV in PBEsol above the highest filled one, at this k-point. So some charge may have fallen towards that hole, or another final state may lie close by, and this shift is less sure.", "shift_eV": {"r²SCAN": 2.26, "HSE06": 2.45, "PBEsol": 2.04}, "agreement_between_methods": "The three methods agree on the sign. They span 0.41 eV, or 18% of their mean size.", "parts_in_r²SCAN_eV": {"initial_state": 2.13, "screening": 0.13}, "alignment_and_images_included_in_r²SCAN_eV": -0.07, "reference_sites_in_r²SCAN": [{"neighbours": "4 Sc at 2.08 to 2.16 Å", "Bader_charge_e": -1.38}]}], "structure_in_r²SCAN": {"shape": "One Mg lies on a 6-fold site of Sc, with 6 O at 2.04 to 2.10 Å. One Mg lies on a 6-fold site of Sc, with 6 O at 2.07 to 2.34 Å. Those two atoms are 3.96 Å apart. Of the host's other atoms, these have drawn together: O–O from 2.84 to 1.53 Å. Of the host's other atoms, these have drawn apart: Sc–O from 2.16 to 2.91 Å and O–Sc from 2.16 to 2.92 Å. The site of Sc that holds Mg is of kind 2 of 2, which has 6 O at 2.08 to 2.16 Å in the perfect crystal. The site of Sc that holds Mg is of kind 1 of 2, which has 6 O at 2.12 Å in the perfect crystal.", "largest_force_eV_per_Å": 0.03, "triplet_above_the_closed_shell_at_this_structure_and_k_point_eV": 2.92, "nearest_and_most_shifted_atoms": {"columns": "atom, x, y and z (Å from the defect's middle), Bader charge (e), and initial-state shift (eV; Mg 2p, O 1s and Sc 2p) from its own site in the perfect crystal, or for one of the defect's own atoms from its reference", "rows": ["Mg1 -1.545 -0.038 -1.236 +1.68 +0.23", "Mg2 1.545 0.039 1.237 +1.69 +0.33", "O3 -2.445 -1.436 -0.061 -1.43 -0.13", "O4 -2.445 1.363 -2.414 -1.43 -0.10", "O5 0.358 -0.553 -0.696 -0.82 +2.13", "O6 0.368 0.476 -1.826 -0.83 +2.31", "O7 2.790 0.925 2.631 -1.41 -0.41", "O8 2.494 1.388 -0.046 -1.39 -0.34", "O9 -2.095 1.265 0.310 -1.41 -0.39", "O10 0.102 1.262 2.148 -1.41 -0.41", "O11 -2.091 -1.340 -2.795 -1.41 -0.35", "O12 2.840 -1.323 0.271 -1.41 -0.28", "O13 0.517 -1.413 2.390 -1.42 -0.19", "Sc14 -3.438 -0.026 1.211 +2.08 -0.06", "Sc15 -3.426 -2.480 -1.596 +2.07 -0.02", "Sc16 -3.425 2.411 -0.876 +2.07 -0.04"]}, "references": {"Mg_Sc(-1)": "One Mg lies on a 6-fold site of Sc, with 6 O at 2.13 Å. The site of Sc that holds Mg is of kind 1 of 2, which has 6 O at 2.12 Å in the perfect crystal."}, "primitive_cell_Å": ["4.9169 4.9169 4.9169", "4.9169 -4.9169 -4.9169", "-4.9169 4.9169 -4.9169"], "supercell_matrix": [[1, 2, 1], [-2, -1, -1], [-1, 0, 1]], "nearest_image_Å": 13.9}, "run_times": ["r²SCAN relaxation in VASP, with core levels and a triplet's single point, 2 runs (160 atoms): 729 to 1,517 s each on 16 vCPUs (AMD EPYC, Intel Xeon).", "r²SCAN relaxation of the perfect cell in VASP, with core levels (160 atoms): 527 s on 16 vCPUs (AMD EPYC).", "r²SCAN single point in VASP, and its Bader charges in critic2, 3 runs (160 atoms): 210 to 324 s each on 16 vCPUs (AMD EPYC).", "r²SCAN single points without a core hole and with each, in VASP, from a semilocal warm-up, 3 runs (160 atoms): 602 to 1,947 s each on 16 vCPUs (AMD EPYC).", "HSE06 single point without a core hole, in VASP, from a semilocal warm-up, 3 runs (160 atoms): 1,751 to 2,278 s each on 16 vCPUs (AMD EPYC, Intel Xeon).", "HSE06 single point with a core hole, in VASP, from a semilocal warm-up, 5 runs (160 atoms): 1,756 to 2,837 s each on 16 vCPUs (AMD EPYC, Intel Xeon).", "PBEsol single points without a core hole and with each, in VASP, from a semilocal warm-up, 3 runs (160 atoms): 297 to 743 s each on 16 vCPUs (AMD EPYC, Intel Xeon).", "PBEsol single point without a core hole, in VASP, from a semilocal warm-up (160 atoms): 157 s on 16 vCPUs (AMD EPYC)."]}